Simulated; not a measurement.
{"formula": "Mn4Si5O15", "space_group": "P-1", "property": "band gap", "method": {"name": "HSE06, without phonons or spin–orbit coupling", "program": "dft", "known_error": "In our tests on 44 magnetic insulators of 3d metals, HSE06 missed the measured gap, mostly an edge of absorption, by 0.7 eV on average, and was usually too wide."}, "notes": ["Whether the gap is direct is judged in the zone of the magnetic cell, which is twice as large as the crystal's primitive cell and folds its bands.", "The remaining notes are on the crystal's structure and ground state.", "r²SCAN+U can choose the wrong magnetic order, or give one to a crystal that really has none."], "caution": "The crystal's structure or ground state is in some doubt; see the notes after the results.", "values": {"band_gap_eV": 2.47, "gap_type": "indirect, but nearly direct", "least_direct_gap_eV": 2.49, "sizes_of_the_largest_moments_within_atomic_spheres_μB": {"Mn": 4.2}}, "structure": {"cell": {"a": 6.566, "b": 7.386, "c": 12.002, "alpha": 106.08, "beta": 94.97, "gamma": 93.71}, "sites": [["Mn", "2i", 0.0365, 0.1076, 0.1656], ["Mn", "2i", 0.1212, 0.3249, 0.4495], ["Mn", "2i", 0.1869, 0.4948, 0.7341], ["Mn", "2i", 0.2485, 0.7398, 0.0317], ["Si", "2i", 0.1652, 0.0622, 0.6492], ["Si", "2i", 0.2255, 0.2727, 0.9161], ["Si", "2i", 0.2956, 0.5408, 0.2549], ["Si", "2i", 0.381, 0.7274, 0.5177], ["Si", "2i", 0.4873, 0.2005, 0.1219], ["O", "2i", 0.0269, 0.0847, 0.343], ["O", "2i", 0.0358, 0.1731, 0.9614], ["O", "2i", 0.0987, 0.4021, 0.2637], ["O", "2i", 0.1113, 0.242, 0.6047], ["O", "2i", 0.1807, 0.5941, 0.545], ["O", "2i", 0.2037, 0.4846, 0.9112], ["O", "2i", 0.2549, 0.6447, 0.1566], ["O", "2i", 0.2705, 0.8272, 0.8912], ["O", "2i", 0.2629, 0.1494, 0.7857], ["O", "2i", 0.3304, 0.943, 0.5754], ["O", "2i", 0.3335, 0.0356, 0.1346], ["O", "2i", 0.3722, 0.6923, 0.3782], ["O", "2i", 0.3997, 0.3108, 0.4296], ["O", "2i", 0.4321, 0.2582, 0.9993], ["O", "2i", 0.4881, 0.4025, 0.2249]], "relaxed_in": "r²SCAN+U (U = 1.7 eV on Mn)", "starting_structure": "a calculated one from the Materials Project"}, "ground_state": {"method": "r²SCAN+U", "program": "dft", "energy_above_hull_meV_per_atom": 67, "band_gap_eV": 1.11, "magnetic_order": "antiferromagnetic", "kind_of_order_is_decided_in_this_method": false}, "notes_on_the_results": {"notes": ["The remaining notes are on the crystal's structure and ground state.", "The magnetic order is undecided, since the lowest states are too close to rank with confidence."]}, "run_times": {"this_property": ["HSE06 single point with band energies (96 atoms, 9 k-points, bands at 3 k-points, spin-polarised): 5.0 min on 32 vCPUs (Intel Xeon)."]}}